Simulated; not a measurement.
{"series": "the step X–H + HF → X–F + H₂ (X is the site's own atom), at the dangling bonds in a stack of Si₃N₄ on the polar faces of GaN", "what_changes": "the site", "about": "These values are gathered from the members' own records, and the series may have further members that aren't given here. A pair of members is compared in the methods that have both. The methods disagree on it if two put it in opposite orders, each by more than any stated margin, and it's otherwise too close to tell if one is within that margin. Signs are counted likewise. A percentage is null where the mean size is within the margin. Agreement between methods doesn't show that they're right.", "quantities": [{"quantity": "the barrier from the start, in eV", "methods_and_checks": ["Plane-wave PAW DFT, with waves that fade out about a cutoff of 510 eV and end at 561, the one k-point (¼, ¼, ¼) and 0.01 eV of Gaussian smearing. A learned potential proposed each route, and r²SCAN and HSE06 each relaxed its ends and its elastic band, unless a member's note says otherwise. The other hybrids are single points on HSE06's path, and the other functionals on r²SCAN's. Each member has its own lowest route, so the partner atoms can differ, as well as what the series changes. A route has a start and an end. Each is this route's own local minimum, with the reactants or the products side by side, and their lowest form can lie well under it. A site alone was relaxed once from the clean stack's structure, with no search for lower forms. Against 10 measured activation energies of H₂'s reaction with dangling bonds and of the H's loss, with zero-point terms, HSE06 was 0.35 eV off on average (16% of their size). That missed our marks, but beat predicting no change between like cases. The others' mean misses were: HISS 0.36 eV (17%), r²SCAN 0.39 eV (18%). At the Si and Ge of a channel, its barriers counted from H₂ in the gas were on average 0.33 eV too low (21%), and its energies to free an H atom 0.48 eV too high (18%). Some of the measured barriers count from H₂ dissolved in the oxide, which could move that first error by 0.1 eV (6%) either way. Those are all in Si, SiGe, SiC or SiO₂, and no other material's, passivant's or step's energy was checked."], "members": [{"member": "a dangling bond on Ga, backed by three N, at H160, 0.6 Å into the GaN from interface 1, the Ga face, (0001), of GaN under Si₃N₄", "note": "In HSE06 the start lies under 0.03 eV below the top, and so is hardly a minimum. In r²SCAN the program warned that the band's barrier is doubtful. In r²SCAN no point of the path is higher than its start, which stands for the top.", "HSE06": 0.0, "HISS": 0.03, "r²SCAN": 0.0, "r²SCAN+rVV10": 0.0, "RPBE": 0.0}, {"member": "a dangling bond on Si, backed by three N, at H166, 5.1 Å into the amorphous Si₃N₄ from interface 2, the N face, (000-1), of GaN under Si₃N₄", "HSE06": 1.75, "HISS": 1.88, "r²SCAN": 1.69, "r²SCAN+rVV10": 1.69, "RPBE": 1.58}, {"member": "a dangling bond on Si, backed by three N, at H168, 1.0 Å into the amorphous Si₃N₄ from interface 2, the N face, (000-1), of GaN under Si₃N₄", "HSE06": 2.04, "HISS": 2.15, "r²SCAN": 1.96, "r²SCAN+rVV10": 1.96, "RPBE": 1.88}], "agreement": {"margin": 0.05, "all methods": {"on_each_member's_sign": {"agree": 2, "disagree": 0, "too_close_to_tell": 1}, "on_each_pair's_order": {"agree": 3, "disagree": 0}}, "HISS against HSE06": {"on_each_member's_sign": {"agree": 2, "disagree": 0, "too_close_to_tell": 1}, "on_each_pair's_order": {"agree": 3, "disagree": 0}, "mean_difference": 0.09, "mean_absolute_difference_as_percent_of_the_mean_size": 7.1, "mean_absolute_difference_in_changes_between_members_as_percent_of_their_mean_size": 4.9}, "r²SCAN against HSE06": {"on_each_member's_sign": {"agree": 2, "disagree": 0, "too_close_to_tell": 1}, "on_each_pair's_order": {"agree": 3, "disagree": 0}, "mean_difference": -0.0467, "mean_absolute_difference_as_percent_of_the_mean_size": 3.7, "mean_absolute_difference_in_changes_between_members_as_percent_of_their_mean_size": 3.9}, "r²SCAN+rVV10 against HSE06": {"on_each_member's_sign": {"agree": 2, "disagree": 0, "too_close_to_tell": 1}, "on_each_pair's_order": {"agree": 3, "disagree": 0}, "mean_difference": -0.0467, "mean_absolute_difference_as_percent_of_the_mean_size": 3.7, "mean_absolute_difference_in_changes_between_members_as_percent_of_their_mean_size": 3.9}, "RPBE against HSE06": {"on_each_member's_sign": {"agree": 2, "disagree": 0, "too_close_to_tell": 1}, "on_each_pair's_order": {"agree": 3, "disagree": 0}, "mean_difference": -0.11, "mean_absolute_difference_as_percent_of_the_mean_size": 8.7, "mean_absolute_difference_in_changes_between_members_as_percent_of_their_mean_size": 8.3}}}, {"quantity": "the reverse barrier, in eV", "methods_and_checks": ["Plane-wave PAW DFT, with waves that fade out about a cutoff of 510 eV and end at 561, the one k-point (¼, ¼, ¼) and 0.01 eV of Gaussian smearing. A learned potential proposed each route, and r²SCAN and HSE06 each relaxed its ends and its elastic band, unless a member's note says otherwise. The other hybrids are single points on HSE06's path, and the other functionals on r²SCAN's. Each member has its own lowest route, so the partner atoms can differ, as well as what the series changes. A route has a start and an end. Each is this route's own local minimum, with the reactants or the products side by side, and their lowest form can lie well under it. A site alone was relaxed once from the clean stack's structure, with no search for lower forms. Against 10 measured activation energies of H₂'s reaction with dangling bonds and of the H's loss, with zero-point terms, HSE06 was 0.35 eV off on average (16% of their size). That missed our marks, but beat predicting no change between like cases. The others' mean misses were: HISS 0.36 eV (17%), r²SCAN 0.39 eV (18%). At the Si and Ge of a channel, its barriers counted from H₂ in the gas were on average 0.33 eV too low (21%), and its energies to free an H atom 0.48 eV too high (18%). Some of the measured barriers count from H₂ dissolved in the oxide, which could move that first error by 0.1 eV (6%) either way. Those are all in Si, SiGe, SiC or SiO₂, and no other material's, passivant's or step's energy was checked."], "members": [{"member": "a dangling bond on Ga, backed by three N, at H160, 0.6 Å into the GaN from interface 1, the Ga face, (0001), of GaN under Si₃N₄", "note": "In HSE06 the start lies under 0.03 eV below the top, and so is hardly a minimum. In r²SCAN the program warned that the band's barrier is doubtful. In r²SCAN no point of the path is higher than its start, which stands for the top.", "HSE06": 0.87, "HISS": 0.97, "r²SCAN": 0.89, "r²SCAN+rVV10": 0.88, "RPBE": 0.84}, {"member": "a dangling bond on Si, backed by three N, at H166, 5.1 Å into the amorphous Si₃N₄ from interface 2, the N face, (000-1), of GaN under Si₃N₄", "HSE06": 0.75, "HISS": 0.85, "r²SCAN": 0.7, "r²SCAN+rVV10": 0.68, "RPBE": 0.57}, {"member": "a dangling bond on Si, backed by three N, at H168, 1.0 Å into the amorphous Si₃N₄ from interface 2, the N face, (000-1), of GaN under Si₃N₄", "HSE06": 1.8, "HISS": 2.01, "r²SCAN": 1.78, "r²SCAN+rVV10": 1.77, "RPBE": 1.52}], "agreement": {"margin": 0.05, "all methods": {"on_each_member's_sign": {"agree": 3, "disagree": 0}, "on_each_pair's_order": {"agree": 3, "disagree": 0}}, "HISS against HSE06": {"on_each_member's_sign": {"agree": 3, "disagree": 0}, "on_each_pair's_order": {"agree": 3, "disagree": 0}, "mean_difference": 0.137, "mean_absolute_difference_as_percent_of_the_mean_size": 12.0, "mean_absolute_difference_in_changes_between_members_as_percent_of_their_mean_size": 10.5}, "r²SCAN against HSE06": {"on_each_member's_sign": {"agree": 3, "disagree": 0}, "on_each_pair's_order": {"agree": 3, "disagree": 0}, "mean_difference": -0.0167, "mean_absolute_difference_as_percent_of_the_mean_size": 2.6, "mean_absolute_difference_in_changes_between_members_as_percent_of_their_mean_size": 6.7}, "r²SCAN+rVV10 against HSE06": {"on_each_member's_sign": {"agree": 3, "disagree": 0}, "on_each_pair's_order": {"agree": 3, "disagree": 0}, "mean_difference": -0.03, "mean_absolute_difference_as_percent_of_the_mean_size": 3.2, "mean_absolute_difference_in_changes_between_members_as_percent_of_their_mean_size": 7.6}, "RPBE against HSE06": {"on_each_member's_sign": {"agree": 3, "disagree": 0}, "on_each_pair's_order": {"agree": 3, "disagree": 0}, "mean_difference": -0.163, "mean_absolute_difference_as_percent_of_the_mean_size": 14.3, "mean_absolute_difference_in_changes_between_members_as_percent_of_their_mean_size": 23.8}}}, {"quantity": "the reaction energy, in eV", "methods_and_checks": ["Plane-wave PAW DFT, with waves that fade out about a cutoff of 510 eV and end at 561, the one k-point (¼, ¼, ¼) and 0.01 eV of Gaussian smearing. A learned potential proposed each route, and r²SCAN and HSE06 each relaxed its ends and its elastic band, unless a member's note says otherwise. The other hybrids are single points on HSE06's path, and the other functionals on r²SCAN's. Each member has its own lowest route, so the partner atoms can differ, as well as what the series changes. A route has a start and an end. Each is this route's own local minimum, with the reactants or the products side by side, and their lowest form can lie well under it. A site alone was relaxed once from the clean stack's structure, with no search for lower forms. Against 10 measured activation energies of H₂'s reaction with dangling bonds and of the H's loss, with zero-point terms, HSE06 was 0.35 eV off on average (16% of their size). That missed our marks, but beat predicting no change between like cases. The others' mean misses were: HISS 0.36 eV (17%), r²SCAN 0.39 eV (18%). At the Si and Ge of a channel, its barriers counted from H₂ in the gas were on average 0.33 eV too low (21%), and its energies to free an H atom 0.48 eV too high (18%). Some of the measured barriers count from H₂ dissolved in the oxide, which could move that first error by 0.1 eV (6%) either way. Those are all in Si, SiGe, SiC or SiO₂, and no other material's, passivant's or step's energy was checked."], "members": [{"member": "a dangling bond on Ga, backed by three N, at H160, 0.6 Å into the GaN from interface 1, the Ga face, (0001), of GaN under Si₃N₄", "note": "In HSE06 the start lies under 0.03 eV below the top, and so is hardly a minimum. In r²SCAN the program warned that the band's barrier is doubtful. In r²SCAN no point of the path is higher than its start, which stands for the top.", "HSE06": -0.87, "HISS": -0.93, "r²SCAN": -0.89, "r²SCAN+rVV10": -0.88, "RPBE": -0.84}, {"member": "a dangling bond on Si, backed by three N, at H166, 5.1 Å into the amorphous Si₃N₄ from interface 2, the N face, (000-1), of GaN under Si₃N₄", "HSE06": 1.0, "HISS": 1.03, "r²SCAN": 1.0, "r²SCAN+rVV10": 1.01, "RPBE": 1.0}, {"member": "a dangling bond on Si, backed by three N, at H168, 1.0 Å into the amorphous Si₃N₄ from interface 2, the N face, (000-1), of GaN under Si₃N₄", "HSE06": 0.24, "HISS": 0.15, "r²SCAN": 0.18, "r²SCAN+rVV10": 0.19, "RPBE": 0.37}], "agreement": {"margin": 0.05, "all methods": {"on_each_member's_sign": {"agree": 3, "disagree": 0}, "on_each_pair's_order": {"agree": 3, "disagree": 0}}, "HISS against HSE06": {"on_each_member's_sign": {"agree": 3, "disagree": 0}, "on_each_pair's_order": {"agree": 3, "disagree": 0}, "mean_difference": -0.04, "mean_absolute_difference_as_percent_of_the_mean_size": 8.5, "mean_absolute_difference_in_changes_between_members_as_percent_of_their_mean_size": 6.4}, "r²SCAN against HSE06": {"on_each_member's_sign": {"agree": 3, "disagree": 0}, "on_each_pair's_order": {"agree": 3, "disagree": 0}, "mean_difference": -0.0267, "mean_absolute_difference_as_percent_of_the_mean_size": 3.8, "mean_absolute_difference_in_changes_between_members_as_percent_of_their_mean_size": 3.2}, "r²SCAN+rVV10 against HSE06": {"on_each_member's_sign": {"agree": 3, "disagree": 0}, "on_each_pair's_order": {"agree": 3, "disagree": 0}, "mean_difference": -0.0167, "mean_absolute_difference_as_percent_of_the_mean_size": 3.3, "mean_absolute_difference_in_changes_between_members_as_percent_of_their_mean_size": 3.2}, "RPBE against HSE06": {"on_each_member's_sign": {"agree": 3, "disagree": 0}, "on_each_pair's_order": {"agree": 3, "disagree": 0}, "mean_difference": 0.0533, "mean_absolute_difference_as_percent_of_the_mean_size": 7.6, "mean_absolute_difference_in_changes_between_members_as_percent_of_their_mean_size": 7.0}}}, {"quantity": "the top's height over the separated reactants, with the site neutral, any molecule in the gas and any carrier at the band edge of GaN, in eV", "methods_and_checks": ["Plane-wave PAW DFT, with waves that fade out about a cutoff of 510 eV and end at 561, the one k-point (¼, ¼, ¼) and 0.01 eV of Gaussian smearing. A learned potential proposed each route, and r²SCAN and HSE06 each relaxed its ends and its elastic band, unless a member's note says otherwise. The other hybrids are single points on HSE06's path, and the other functionals on r²SCAN's. Each member has its own lowest route, so the partner atoms can differ, as well as what the series changes. A route has a start and an end. Each is this route's own local minimum, with the reactants or the products side by side, and their lowest form can lie well under it. A site alone was relaxed once from the clean stack's structure, with no search for lower forms. Against 10 measured activation energies of H₂'s reaction with dangling bonds and of the H's loss, with zero-point terms, HSE06 was 0.35 eV off on average (16% of their size). That missed our marks, but beat predicting no change between like cases. The others' mean misses were: HISS 0.36 eV (17%), r²SCAN 0.39 eV (18%). At the Si and Ge of a channel, its barriers counted from H₂ in the gas were on average 0.33 eV too low (21%), and its energies to free an H atom 0.48 eV too high (18%). Some of the measured barriers count from H₂ dissolved in the oxide, which could move that first error by 0.1 eV (6%) either way. Those are all in Si, SiGe, SiC or SiO₂, and no other material's, passivant's or step's energy was checked."], "members": [{"member": "a dangling bond on Ga, backed by three N, at H160, 0.6 Å into the GaN from interface 1, the Ga face, (0001), of GaN under Si₃N₄", "note": "In HSE06 the start lies under 0.03 eV below the top, and so is hardly a minimum. In r²SCAN the program warned that the band's barrier is doubtful. In r²SCAN no point of the path is higher than its start, which stands for the top.", "HSE06": 1.82, "HISS": 1.82, "r²SCAN": 1.57, "r²SCAN+rVV10": 1.38, "RPBE": 2.32}, {"member": "a dangling bond on Si, backed by three N, at H166, 5.1 Å into the amorphous Si₃N₄ from interface 2, the N face, (000-1), of GaN under Si₃N₄", "HSE06": 1.98, "HISS": 2.03, "r²SCAN": 1.71, "r²SCAN+rVV10": 1.52, "RPBE": 2.29}, {"member": "a dangling bond on Si, backed by three N, at H168, 1.0 Å into the amorphous Si₃N₄ from interface 2, the N face, (000-1), of GaN under Si₃N₄", "HSE06": 1.72, "HISS": 1.77, "r²SCAN": 1.41, "RPBE": 1.95}]}, {"quantity": "the reaction energy between the separated reactants and products, in eV", "methods_and_checks": ["Plane-wave PAW DFT, with waves that fade out about a cutoff of 510 eV and end at 561, the one k-point (¼, ¼, ¼) and 0.01 eV of Gaussian smearing. A learned potential proposed each route, and r²SCAN and HSE06 each relaxed its ends and its elastic band, unless a member's note says otherwise. The other hybrids are single points on HSE06's path, and the other functionals on r²SCAN's. Each member has its own lowest route, so the partner atoms can differ, as well as what the series changes. A route has a start and an end. Each is this route's own local minimum, with the reactants or the products side by side, and their lowest form can lie well under it. A site alone was relaxed once from the clean stack's structure, with no search for lower forms. Against 10 measured activation energies of H₂'s reaction with dangling bonds and of the H's loss, with zero-point terms, HSE06 was 0.35 eV off on average (16% of their size). That missed our marks, but beat predicting no change between like cases. The others' mean misses were: HISS 0.36 eV (17%), r²SCAN 0.39 eV (18%). At the Si and Ge of a channel, its barriers counted from H₂ in the gas were on average 0.33 eV too low (21%), and its energies to free an H atom 0.48 eV too high (18%). Some of the measured barriers count from H₂ dissolved in the oxide, which could move that first error by 0.1 eV (6%) either way. Those are all in Si, SiGe, SiC or SiO₂, and no other material's, passivant's or step's energy was checked."], "members": [{"member": "a dangling bond on Ga, backed by three N, at H160, 0.6 Å into the GaN from interface 1, the Ga face, (0001), of GaN under Si₃N₄", "note": "In HSE06 the start lies under 0.03 eV below the top, and so is hardly a minimum. In r²SCAN the program warned that the band's barrier is doubtful. In r²SCAN no point of the path is higher than its start, which stands for the top."}, {"member": "a dangling bond on Si, backed by three N, at H166, 5.1 Å into the amorphous Si₃N₄ from interface 2, the N face, (000-1), of GaN under Si₃N₄", "HSE06": -1.07, "HISS": -1.16, "r²SCAN": -1.32, "r²SCAN+rVV10": -1.39, "RPBE": -0.9}, {"member": "a dangling bond on Si, backed by three N, at H168, 1.0 Å into the amorphous Si₃N₄ from interface 2, the N face, (000-1), of GaN under Si₃N₄", "HSE06": -1.24, "HISS": -1.32, "r²SCAN": -1.47, "r²SCAN+rVV10": -1.54, "RPBE": -1.09}]}]}